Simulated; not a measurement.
{"formula": "Ba5Bi2O2", "space_group": "P4/mmm", "property": "Seebeck coefficient against doping and temperature", "of": {"carriers": "electrons"}, "method": {"name": "Boltzmann equation at a constant relaxation time, on HSE06's bands with spin–orbit coupling, as our own script fitted them to its levels and r²SCAN's", "program": "The DFT code and BoltzTraP2 26.3.1", "known_error": "In our tests on five undoped semimetals at 300 K, it had the wrong sign in two, and missed the measured coefficients by 8 to 79 μV/K, while it gave another, Fe₂VAl, a false gap of about 1 eV. In later tests with the DFT code on ScAs and WSi₂, whose bands overlap by over 1 eV, it had the right signs, and missed their small coefficients by up to 7 μV/K. In our tests on 16 doped crystals with gaps under 1 eV in r²SCAN, it missed 66 measured coefficients by 20 μV/K in the median, and nine in ten by under 70. Our checks add no k-points between the lines that a note describes, so a value can occasionally be off by several times what they show, above all where many bands cross near an edge, as in a supercell."}, "notes": ["The undoped values hang on the gap, and the coefficient above all on the assumption that electrons and holes have the same relaxation time. At 300 K they hold only for a perfect crystal, since a real one's defects can outnumber so few carriers.", "Each mass is that of one parabolic band with as many electrons and the same conductivity or Seebeck coefficient. Those are of the electrons alone, and count the undoped crystal's own among them.", "The values without an axis are for grains of all orientations side by side.", "While one sign of carrier conducts, the coefficient depends on how the relaxation time changes with energy, and not on its length. The second set of values has scattering in proportion to the density of states, which in doped crystals missed measurements by more, nearly always falling short, and sometimes had the wrong sign.", "The highest power factor is sought among the dopings of 10¹⁷ to 10²¹ per cm³ that give the coefficient the carriers' own sign, and leave the Fermi level within 0.5 eV of the gap.", "Doping only moves the Fermi level in the static crystal's bands, which is crude at 10²¹ per cm³. Phonon drag and polarons are left out, and whether the crystal can be so doped or so heated isn't calculated.", "The remaining notes are on the crystal's structure and ground state.", "Without spin–orbit coupling, the gap in r²SCAN+rVV10 of a compound of Pb, Bi or Po can be far wider than the real one, as it is in PbTe and Bi₂Te₃.", "With spin–orbit coupling a gap in r²SCAN+rVV10 is usually too narrow, so it needn't be nearer the real one than the gap without."], "caution": "Some of these results are doubtful; see the notes after them.", "structure": {"cell": {"a": 5.361, "c": 10.604}, "sites": [["Ba", "1a", 0, 0, 0], ["Ba", "4i", 0, 0.5, 0.28], ["Bi", "1c", 0.5, 0.5, 0], ["Bi", "1d", 0.5, 0.5, 0.5], ["O", "2g", 0, 0, 0.2409]], "relaxed_in": "r²SCAN+rVV10", "starting_structure": "a calculated one from the Alexandria database"}, "values": {"net_doping_per_cm3": [1e+18, 1e+19, 1e+20, 1e+21], "seebeck_coefficient_microvolt_per_K": {"300 K": [-298, -140, -42, null], "600 K": [-73, -207, -84, null], "900 K": [-6, -140, -121, null]}, "seebeck_coefficient_with_scattering_by_density_of_states_microvolt_per_K": {"300 K": [-218, -80, -11, null], "600 K": [15, -124, -31, null], "900 K": [28, -53, -52, null]}, "seebeck_coefficient_by_axis_microvolt_per_K": {"a": {"300 K": [-272, -143, -54, null], "600 K": [114, -188, -105, null], "900 K": [129, -32, -147, null]}, "c": {"300 K": [-307, -139, -37, null], "600 K": [-253, -214, -75, null], "900 K": [-164, -211, -108, null]}}, "conductivity_over_relaxation_time_1e18_per_ohm_m_s": {"300 K": [0.15, 1.3, 8.5, null], "600 K": [0.4, 1.2, 8.1, null], "900 K": [1.2, 1.5, 7.5, null]}, "conductivity_over_relaxation_time_by_axis_1e18_per_ohm_m_s": {"a": {"300 K": [0.06, 0.5, 4.0, null], "600 K": [0.29, 0.5, 3.9, null], "900 K": [0.95, 0.87, 3.9, null]}, "c": {"300 K": [0.33, 2.9, 18, null], "600 K": [0.61, 2.5, 16, null], "900 K": [1.6, 2.6, 15, null]}}, "undoped_seebeck_coefficient_microvolt_per_K": {"300 K": 23, "600 K": 13, "900 K": 14}, "undoped_seebeck_coefficient_with_scattering_by_density_of_states_microvolt_per_K": {"300 K": 126, "600 K": 68, "900 K": 38}, "undoped_seebeck_coefficient_by_axis_microvolt_per_K": {"a": {"300 K": 265, "600 K": 178, "900 K": 144}, "c": {"300 K": -342, "600 K": -214, "900 K": -150}}, "undoped_conductivity_over_relaxation_time_1e18_per_ohm_m_s": {"300 K": 0.031, "600 K": 0.39, "900 K": 1.2}, "undoped_conductivity_over_relaxation_time_by_axis_1e18_per_ohm_m_s": {"a": {"300 K": 0.028, "600 K": 0.34, "900 K": 0.99}, "c": {"300 K": 0.037, "600 K": 0.49, "900 K": 1.6}}, "undoped_carriers_of_each_sign_per_cm3": {"300 K": 9.3e+16, "600 K": 1.5e+18, "900 K": 5.7e+18}, "fermi_level_above_the_conduction_band_bottom_eV": {"300 K": [-0.02, 0.06, 0.24, null], "600 K": [-0.07, 0.02, 0.22, null], "900 K": [-0.09, -0.03, 0.2, null]}, "conductivity_mass_in_electron_masses": {"300 K": [0.19, 0.22, 0.33, null], "600 K": [0.24, 0.25, 0.35, null], "900 K": [0.29, 0.3, 0.38, null]}, "seebeck_mass_in_electron_masses": {"300 K": [0.23, 0.26, 0.31, null], "600 K": [0.27, 0.28, 0.32, null], "900 K": [0.3, 0.3, 0.33, null]}, "highest_power_factor_over_relaxation_time_1e10_W_per_m_K2_s": {"300 K": 2.6, "600 K": 6.6, "900 K": 11}, "doping_at_that_power_factor_per_cm3": {"300 K": 1e+19, "600 K": 4e+19, "900 K": 9e+19}, "seebeck_coefficient_at_that_power_factor_microvolt_per_K": {"300 K": -131, "600 K": -135, "900 K": -125}, "gap_of_these_bands_eV": 0.16}, "ground_state": {"method": "r²SCAN+rVV10", "program": "dft", "energy_above_hull_meV_per_atom": 42, "magnetic_order": "none"}, "notes_on_the_results": {"notes": ["The bands are r²SCAN's, corrected by a fit to HSE06's own levels at 37 k-points. Near the edges the fit misses a point that is left out of it by about 2 meV, on average.", "The bands have a gap of 0.16 eV, against a gap of 0.02 eV in r²SCAN with spin–orbit coupling. HSE06 was made self-consistent on a thin k-mesh, which can widen a narrow gap by about 0.05 eV.", "Within 0.3 eV of their bottom, the conduction bands have minima at Γ (one valley).", "The sums count the calculated bands' states within 1.2 eV of the band edges, with BoltzTraP2's limit on the Fermi function's argument (fd._FD_XMAX) set to 60. For the second set, our script finds the mean squared velocity at each energy in bins of 0.005 meV, on up to eight randomly shifted k-meshes.", "BoltzTraP2 interpolated the bands from 312 k-points that symmetry leaves distinct, and misses further points near the edges by about 1 meV. The crystal's lattice planes lie up to 10.6 Å apart, so each k-point near a band edge was put on a line of 16 across the zone, at right angles to those planes. As a check, the sums were repeated with lines of half as many, and with a Fourier series that is smoother from one line to the next, and on a coarser mesh of the interpolated bands, each time with other random shifts. That changes the given tables of Seebeck coefficients and conductivities by 3% or less, with a coefficient's size taken as at least 86 μV/K and at most 500.", "The undoped crystal's own electrons and holes change the coefficient by 10 μV/K or more up to 10¹⁸ per cm³ at 300 K, up to 10¹⁹ at 600 K and up to 10¹⁹ at 900 K, and the second set's often at heavier doping and lower temperature too. Those values hang on the gap, and on giving electrons and holes the same relaxation time.", "A null Seebeck coefficient at one doping is where the Fermi level would lie over 0.5 eV beyond the gap, which wasn't calculated."]}, "run_times": {"this_property": ["r²SCAN single point, 2 runs (9 atoms): 7 s (128 k-points) and 10 s (36 k-points) on 4 vCPUs.", "r²SCAN single point with band energies, 2 runs (9 atoms, 64 k-points): 7 s (bands at 3 k-points) and 16 s (bands at 63 k-points) on 4 vCPUs.", "r²SCAN+SOC single point with band energies, 7 runs (9 atoms, 64 k-points): from 7 s (bands at 6 k-points) to 43 s (bands at 119 k-points) on 16 vCPUs, summing to 2.7 min.", "Gaussian-process model of a hybrid's correction to the bands, 3 runs: 1 s each on 4 vCPUs (Intel Xeon), summing to 3 s.", "HSE06+SOC single point with band energies, 2 runs (9 atoms, 18 k-points, light settings): 90 s (bands at 13 k-points) and 3.4 min (bands at 18 k-points) on 16 vCPUs.", "BoltzTraP2, band interpolation and Boltzmann transport, 4 runs (9 atoms, 7 bands): from 13 s to 17 s (both of those: 312 irreducible k-points) on 4 vCPUs (AMD EPYC), summing to 61 s.", "BoltzTraP2, band interpolation and search for valleys (9 atoms, 7 bands, 80 irreducible k-points): 4 s on 4 vCPUs (AMD EPYC).", "Together these used 2.1 vCPU-hours."]}}